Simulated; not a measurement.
{"formula": "ScCo2RhB", "space_group": "P4/mmm", "property": "relaxed structure and formation energy", "method": {"name": "r²SCAN", "program": "dft", "known_error": "On magnetic metals in our tests, it missed measured formation enthalpies by 0.08 eV per atom and volumes by 2% on average. Its competing phases and elements may have used any of our builds. Put on one zero, their energies agreed within 0.13 meV per atom in nine of ten, but about one magnetic run in fifty ended in another state."}, "notes": ["A learned potential took the relaxation's first steps, and DFT finished it. No distortion of lower symmetry was looked for, except any that an order of spins or orbitals brings, so the crystal may be unstable against one.", "The hull is built from a list of measured and predicted phases of these elements, in the same method. Most of those were relaxed by a learned potential and then loosely by DFT, which in a few left the potential's cell as it was.", "In our tests the cohesive energies of 22 transition metals missed by 0.4 eV per atom on average, and a compound carries its elements' errors in proportion.", "The states at the Fermi level are averaged over about 0.1 eV.", "Our list of phases has no other structure of this formula, so none was compared.", "r²SCAN puts the magnetic metals Cr, Fe and Co too low in energy beside many of their compounds, so one that has been made can seem unstable, most of all where that element is among its competing phases. In our tests, the formation energies of CoSb, Co₂P, Zr₂Co, HfCo₂, FeGe, FeSi and Cr₃Si lay about 0.1 to 0.2 eV per atom above measured ones, but those of Pt's alloys with Cr or Fe (CrPt₃, FePt, FePt₃ and Fe₃Pt) lay about as far below.", "r²SCAN can give a metal moments that are too large, or that the real one lacks, and can choose the wrong order."], "structure": {"cell": {"a": 3.895, "c": 4.061}, "sites": [["Sc", "1a", 0, 0, 0], ["Co", "2e", 0, 0.5, 0.5], ["Rh", "1c", 0.5, 0.5, 0], ["B", "1d", 0.5, 0.5, 0.5]], "relaxed_in": "r²SCAN", "before_relaxation": {"source": "a calculated one from the Alexandria database", "space_group": "P4/mmm", "cell": {"a": 3.896, "c": 4.087}, "sites": [["Sc", "1a", 0, 0, 0], ["Co", "2e", 0, 0.5, 0.5], ["Rh", "1c", 0.5, 0.5, 0], ["B", "1d", 0.5, 0.5, 0.5]]}}, "values": {"formation_energy_eV_per_atom": -0.455, "energy_above_hull_meV_per_atom": 118, "cohesive_energy_eV_per_atom": 5.48, "band_gap_eV": 0.0, "states_at_fermi_level_per_eV_per_atom": 0.31, "unenhanced_sommerfeld_coefficient_mJ_per_K2_per_mol_of_atoms": 0.73, "density_g_per_cm3": 7.45, "volume_Å3_per_atom": 12.32, "magnetic_order": "antiferromagnetic", "kind_of_order_is_decided_in_this_method": true, "net_moment_μB_per_formula_unit": 0.0, "dimensions_of_bonding": 3, "is_polar": false, "nearest_neighbours_Å": {"Co–B": 1.95, "Rh–B": 2.03, "Sc–Rh": 2.75}, "neighbours": {"Sc": "4 Rh at 2.75 Å and 8 Co at 2.81 Å [cuboctahedron]", "Co": "2 B at 1.95 Å (180° apart), 4 Co at 2.75 Å, 4 Sc at 2.81 Å and 4 Rh at 2.81 Å", "Rh": "2 B at 2.03 Å (180° apart), 4 Sc at 2.75 Å and 8 Co at 2.81 Å", "B": "4 Co at 1.95 Å and 2 Rh at 2.03 Å [BCo₄Rh₂ octahedron]"}, "shortest_distances_of_other_pairs_Å": {"Sc–Sc": 3.9, "Rh–Rh": 3.9}, "lowest_mixture_of_other_formulas": [{"formula": "ScCo2B2", "space_group": "I4/mmm", "share_of_atoms": 0.333, "formation_energy_eV_per_atom": -0.562, "structure_is_by_analogy": true}, {"formula": "Sc3Rh5B2", "space_group": "P4/mbm", "share_of_atoms": 0.333, "formation_energy_eV_per_atom": -0.943, "structure_is_from": "the Materials Project"}, {"formula": "Co", "share_of_atoms": 0.267}, {"formula": "ScRh", "space_group": "Pm-3m", "share_of_atoms": 0.067, "formation_energy_eV_per_atom": -1.075, "structure_is_from": "the Materials Project"}], "energy_above_that_mixture_meV_per_atom": 118}, "notes_on_the_results": {"notes": ["The formation energy is relative to hcp Sc (ferromagnetic in r²SCAN, unlike the real metal; the moments lower that metal by about 40 meV per Sc atom), ferromagnetic fcc Co (lower in r²SCAN than its usual form), fcc Rh and α-rhombohedral B."]}, "run_times": {"relaxation_and_ground_state": ["The learned potential PET-OMat, first guess at the structure, which DFT may not use (5 atoms): 9 s on 4 vCPUs (AMD EPYC).", "r²SCAN single point, 15 runs: from 6 s (5 atoms, 768 k-points, spin-polarised, light settings) to 65 s (10 atoms, 726 k-points, spin-polarised) on 4 vCPUs, summing to 4.8 min.", "r²SCAN single point, 3 runs (20 atoms, spin-polarised, light settings): from 18 s (180 k-points) to 31 s (192 k-points) on 16 vCPUs (Intel Xeon), summing to 69 s.", "r²SCAN relaxation (5 atoms, 588 k-points, spin-polarised, 4 steps): 21 s on 4 vCPUs (Intel Xeon).", "r²SCAN relaxation, 3 runs (spin-polarised): from 16 s (10 atoms, 294 k-points, 5 steps) to 19 s (10 atoms, 7×7×7 k-mesh, 6 steps) on 16 vCPUs (Intel Xeon), summing to 51 s.", "r²SCAN single point with band energies (10 atoms, 726 k-points, bands at 178 k-points, spin-polarised): 30 s on 16 vCPUs (Intel Xeon).", "Together these used 61 vCPU-minutes."]}}